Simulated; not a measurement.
{"formula": "CdSiAsP", "space_group": "I2_12_12_1", "property": "point defect", "of": {"defect": "Si vacancy"}, "method": {"name": "HSE06 supercell at one k-point, with the atoms held where r²SCAN left them after a search in PBEsol, and corrected for its size", "program": "VASP 6.6.1, with our DFT code for the band gap and the permittivities, and pydefect 0.10.1 for the correction", "known_error": "This sort of defect wasn't checked systematically, but donors' levels deeper than 0.1 eV were 0.3 eV from measured ones on average, and anion vacancies' 0.5 eV."}, "notes": ["Charges from +2 to −4 were calculated, in a supercell of 48 atoms whose images lie 10.7 Å apart. There, at one mean-value k-point, away from Γ, VASP relaxed 48 defect structures with PBEsol, and then, with r²SCAN, the best at each charge that the defect held. A relaxation stops, often at its first step in the second functional, once it is predicted to gain under 4 meV more in the first or 8 meV in the second, and that gain is counted. One that runs out of steps may have up to 50 meV left. The size correction (after Kumagai and Oba) uses a static permittivity of 12.6 to 13.2 by axis.", "The remaining notes are on the crystal's structure and ground state.", "The gap in r²SCAN is typically 20 to 30% too narrow, by our tests."], "caution": "Some of these results are doubtful; see the notes after them.", "values": {"host_band_gap_eV": 1.85, "stable_charges": [2, 0, -3, -4], "further_charges_may_be_stable": true, "transition_levels": [{"charges": "+2/0", "above_valence_band_eV": 0.5, "below_conduction_band_eV": 1.35}, {"charges": "0/-3", "above_valence_band_eV": 1.48, "below_conduction_band_eV": 0.37}, {"charges": "-3/-4", "above_valence_band_eV": 1.67, "below_conduction_band_eV": 0.18}]}, "structure": {"cell": {"a": 5.766, "b": 5.846, "c": 10.705}, "sites": [["Cd", "4c", 0, 0.25, 0.1173], ["Si", "4c", 0, 0.25, 0.6208], ["As", "4a", 0.2884, 0, 0.25], ["P", "4b", 0.25, 0.5485, 0]], "relaxed_in": "r²SCAN", "starting_structure": "a calculated one, made by putting other elements into a structure from the Materials Project or the Crystallography Open Database and relaxing it with the learned potential PET-OMat"}, "ground_state": {"method": "r²SCAN", "program": "our DFT code", "energy_above_hull_meV_per_atom": 6, "magnetic_order": "none"}, "notes_on_the_results": {"notes": ["VASP then ran HSE06 on seven of the defect's structures and on the perfect cell, with the atoms held. Those are the states that were stable in r²SCAN or might become so, and the hybrid hasn't tested any other charge. The valence-band top is the perfect cell's highest level, moved by r²SCAN's step from its k-point to the true top, and the gap of 1.8 eV is HSE06's by our DFT code.", "As the Fermi level rises through the gap, the defect's charge goes from +2 to 0, then −3, then −4. (+2/0) lies 0.50 eV above the valence-band top and 1.35 eV below the conduction-band bottom. It takes more than one electron at once, but there the charge +1 lies 0.00 eV higher, so near that a negative U isn't shown. (0/−3) lies 1.48 eV above the valence-band top and 0.37 eV below the conduction-band bottom. It takes more than one electron at once (negative U), and there the charge −1 lies 0.26 eV higher and −2 lies 0.03 eV higher. (−3/−4) lies 1.67 eV above the valence-band top and 0.18 eV below the conduction-band bottom.", "Counting from the valence-band top, the study from r²SCAN's energies, in the same gap, has (+2/+1) at 0.47 eV; (+1/0) at 0.47 eV; (0/−3) at 1.40 eV; (−3/−4) at 1.66 eV.", "At a charge of −4, its 2 nearest P (at first 2.27 Å away) move about 0.15 Å inwards, and its 2 nearest As (at first 2.35 Å away) move about 0.25 Å inwards. At a charge of −3, with one unpaired electron and 59% of the atoms' spin on two As, its 2 nearest P (at first 2.27 Å away) move about 0.15 Å inwards, and its 2 nearest As (at first 2.35 Å away) move about 0.3 Å inwards. At a charge of 0, one As atom nearby moves 2.1 Å, into the empty site, and then has 2 P at 2.34 to 2.38 Å and 1 As at 2.49 Å. At a charge of +2, one As atom nearby moves 2.0 Å, into the empty site, and then has 2 P at 2.36 Å and 1 As at 2.47 Å.", "At a charge of −2 or above, the vacancy's holes can bond the anions around it in many ways. So further starting structures brought those anions together, or moved one towards the empty site. The most promising new structures, if any, were also relaxed in r²SCAN, and count where it finds them clearly lower. A still lower one isn't ruled out. That near the conduction-band bottom, and at so high a charge, (−3/−4) may not lie in the gap at all, given the error of the correction for the cell's size.", "At a charge of 0 and +2 it has in effect become As on Si's site beside a vacancy of As. No barrier to that change was calculated, so a plain vacancy may persist, with other levels. Only the nearest neighbours are listed, so longer bonds may be left out."]}, "run_times": {"this_property": ["Our DFT code, r²SCAN single point (8 atoms, 72 k-points): 8 s on 4 vCPUs (AMD EPYC).", "Our DFT code, HSE06 single point with band energies (8 atoms, 75 k-points, bands at 5 k-points): 75 s on 16 vCPUs (AMD EPYC).", "Our DFT code, r²SCAN single point with band energies (8 atoms, 5×5×5 k-mesh, bands at 4 k-points): 13 s on 4 vCPUs (AMD EPYC).", "Our DFT code, r²SCAN DFPT Γ-point phonons, permittivity and Born charges with their ground state (8 atoms, 128 k-points, further k-points of its own for the field's response): 43 s on 16 vCPUs (AMD EPYC).", "pydefect, finite-size charge corrections, 50 runs: 1 to 3 s each on 4 vCPUs, summing to 1.9 min.", "Its runs, timed or not, include those on the perfect crystal, and the semilocal search for the defect's structures."]}}